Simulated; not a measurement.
{"material": "amorphous SiO₂/largely crystalline HfO₂ with an oxide layer of 75% Sn and 25% Mg", "family": "dipole layers between amorphous silica and largely crystalline hafnia", "design": {"dopant": "Sn", "codopant": "Mg", "share": 25}, "added_cations_1e14_per_cm2": {"Mg": 1.81, "Sn": 5.44}, "method": "Learned potentials made this structure. NEP89 quenched the two films, and PET-MAD relaxed them, and then, with every mass set to 25 u, melted the middle of the stack at 5000 K, held it at 3200 K for 4.5 ps, cooled it to 1400 K in 9 ps and then to 100 K, and relaxed it. r²SCAN at 500 eV (PAW, Γ point, dipole correction) then relaxed it for up to 12 steps, towards 0.12 eV/Å. Atoms tagged 0 stayed where the potentials put them, and those tagged 2 moved as one body. The undoped stacks' and crystalline oxides' values were calculated beforehand in the DFT code, with the same PAW files. A threshold shift is the vacuum step of a blank, which is the same stack with a layer of HfO₂, less this stack's.", "check_against_measurements": "This method missed its check: for six elements, differences between mean shifts were 0.32 V off, where 0.25 was allowed and predicting no change gives 0.44. That supports a large change's direction, and not its size. The other quantities are unchecked. No measured shift was compared for Sn.", "limits": "There is no silicon channel, gate metal or fixed charge, and the layer was put at the interface by hand. The potentials have no explicit long-range electrostatics. PET-MAD's energies favour large dipoles more than r²SCAN's do, so it probably exaggerates differences between layers. The slab's free faces can set its gap. The melt's height is fixed by an assumed volume for each oxide, which the added thickness mostly repeats.", "note": "This is one small glass. Its step scatters from glass to glass by 0.6 to 1.2 V, depending on the layer, so only the mean of many is a prediction. A state's shares are as the DFT code divides it among the atoms, and another division would give other shares.", "zero_of_the_shifts": "The blank only adds HfO₂ to HfO₂, which should shift nothing, yet its vacuum step lies 0.26 ± 0.05 V from that of the stack with no layer, for an unknown cause. So the zero of these shifts is unsure by about that much, and those from the blank were mostly more negative than the measured ones. This layer's mean shift is negative from the blank and positive from the stack with no layer, so the calculation doesn't show which way it moves a threshold.", "threshold_shift_of_all_cells_V": {"mean": -0.098, "standard_error": 0.077, "cells": 116, "mean_from_the_stack_with_no_layer": 0.179}, "r2SCAN": {"vacuum_step_hafnia_less_silica_eV": -2.82, "slab_gap_eV": 2.541, "highest_filled_state_shares": {"O": 0.95, "Si": 0.0, "Hf": 0.02, "Mg": 0.01, "Sn": 0.02}, "lowest_empty_state_shares": {"O": 0.53, "Si": 0.02, "Hf": 0.11, "Mg": 0.0, "Sn": 0.34}, "threshold_shift_V": 1.904, "largest_force_left_eV_per_angstrom": 0.08, "dopants": {"Mg": {"effective_coordination_number": 4.69, "oxygen_bond_angstrom": 2.052, "share_of_its_oxygens_on_Si": 0.1, "share_of_its_oxygens_on_Hf": 0.8}, "Sn": {"effective_coordination_number": 4.96, "oxygen_bond_angstrom": 2.025, "share_of_its_oxygens_on_Si": 0.3, "share_of_its_oxygens_on_Hf": 0.63}}, "Si_O_Si_bridges": 42, "oxygens_on_one_Si": 12, "O_O_bonds": 0}, "structure_from_the_learned_potentials": {"cell_angstrom": [10.5, 10.5, 30.0], "elements": "O O O O O O O O O O Si O O Si O Si O Si Si Si O O Si O Si Si O O O O O O O O O Si Si Si Si O O O O Si Si Si Si O O O O O O Si O Si Si Si O Si Si O O O Si O O O O O O O O O Hf O O Hf O O O O Hf Hf O Hf Hf O O O O O O O Hf Hf Hf O O O Hf O O O O Hf O O O O O Hf Hf O O O O Hf O O O Hf Hf O O Hf Hf O O O Hf O Hf O O Hf Hf O Hf O Hf O O O O Mg O O Sn Sn O O Sn O Mg Sn O O Sn Sn O O O O O O", "tags": "1111110101100110011011001100011111101000000011001010110101000101010000002122121222221111211211111221122111122212122222112121221122222111112122111111111111111111111111", "positions_angstrom": [[2.776, 7.292, 12.596], [7.271, 6.254, 13.068], [9.828, 9.715, 11.484], [1.192, 0.696, 10.613], [7.966, 7.25, 10.711], [1.571, 5.009, 12.234], [4.453, 9.65, 7.239], [0.141, 2.971, 11.721], [8.537, 1.467, 6.79], [1.698, 7.273, 15.814], [2.966, 5.808, 12.098], [7.376, 3.233, 5.477], [0.946, 4.693, 7.479], [3.435, 3.213, 13.098], [5.78, 0.145, 11.102], [6.876, 3.673, 9.401], [5.668, 2.308, 7.002], [5.755, 10.021, 12.617], [1.398, 2.29, 10.885], [7.638, 4.477, 6.518], [7.495, 4.697, 10.445], [6.975, 2.118, 9.874], [7.037, 1.801, 6.262], [3.736, 7.984, 9.298], [2.206, 3.35, 15.99], [10.436, 10.281, 10.081], [4.227, 7.091, 6.891], [0.634, 2.072, 7.07], [2.06, 8.692, 7.372], [2.998, 2.238, 16.902], [3.922, 4.763, 12.947], [3.512, 5.743, 10.539], [7.754, 9.929, 15.923], [9.723, 5.516, 11.475], [5.508, 3.972, 15.885], [10.15, 5.696, 7.503], [8.031, 0.405, 14.641], [1.544, 3.213, 7.808], [5.978, 0.838, 9.649], [6.539, 0.26, 5.885], [0.088, 8.867, 9.205], [5.784, 6.479, 8.868], [7.687, 3.846, 8.016], [4.573, 2.698, 8.128], [6.892, 7.353, 11.952], [4.612, 6.806, 9.989], [0.469, 8.68, 7.623], [9.09, 5.178, 6.378], [5.418, 7.204, 11.317], [5.279, 3.87, 9.043], [4.798, 2.372, 13.36], [10.352, 9.984, 6.847], [2.732, 2.539, 11.795], [10.222, 9.369, 13.059], [9.738, 0.863, 8.977], [0.069, 4.485, 12.36], [5.798, 6.813, 7.26], [8.665, 5.839, 10.352], [4.536, 1.378, 9.084], [9.944, 0.983, 7.377], [3.575, 8.362, 7.709], [6.857, 8.819, 12.627], [6.461, 5.6, 6.431], [2.475, 3.113, 14.419], [6.073, 9.755, 7.102], [6.624, 0.51, 13.715], [9.519, 5.755, 8.996], [6.605, 8.215, 6.95], [3.15, 3.108, 7.467], [6.627, 10.364, 8.518], [1.504, 2.949, 9.396], [10.481, 7.232, 7.106], [4.637, 1.366, 22.705], [4.094, 7.08, 17.821], [1.135, 8.087, 24.095], [1.132, 9.341, 22.512], [1.263, 9.517, 13.453], [6.383, 5.502, 22.995], [3.37, 7.882, 20.356], [1.137, 6.615, 22.707], [6.383, 4.127, 24.465], [8.131, 9.343, 22.512], [9.884, 5.504, 22.995], [4.636, 2.835, 24.097], [0.416, 1.263, 18.216], [1.314, 0.66, 19.845], [8.115, 8.229, 20.443], [6.858, 2.872, 20.465], [8.134, 6.618, 22.705], [8.18, 6.576, 19.261], [2.558, 9.877, 18.657], [1.138, 4.089, 22.515], [8.116, 1.581, 18.216], [4.636, 1.726, 18.95], [4.581, 3.336, 17.669], [1.02, 4.075, 20.372], [1.378, 7.359, 20.496], [2.886, 1.688, 24.522], [2.884, 4.128, 24.473], [9.447, 6.159, 16.31], [8.201, 1.225, 20.207], [9.88, 1.689, 24.522], [2.886, 6.939, 24.523], [6.379, 5.456, 20.905], [2.425, 5.547, 20.787], [8.822, 6.338, 14.308], [3.112, 9.622, 15.942], [6.384, 9.379, 24.47], [8.135, 1.37, 22.696], [4.634, 6.617, 22.703], [9.976, 0.416, 20.864], [9.882, 0.253, 22.996], [4.904, 2.517, 20.689], [6.383, 6.936, 24.522], [9.884, 6.938, 24.521], [4.64, 9.342, 22.51], [4.632, 4.09, 22.514], [2.884, 0.253, 22.995], [2.068, 2.435, 20.228], [9.524, 2.922, 20.122], [1.133, 1.365, 22.712], [4.798, 6.289, 19.719], [4.636, 8.087, 24.095], [8.34, 4.154, 18.165], [2.885, 9.38, 24.464], [8.134, 2.837, 24.091], [4.567, 9.534, 20.133], [6.2, 0.429, 20.881], [8.134, 4.095, 22.509], [6.389, 1.686, 24.519], [8.134, 8.087, 24.096], [9.883, 4.13, 24.466], [6.387, 0.25, 22.994], [3.109, 0.241, 20.953], [1.256, 7.199, 18.554], [4.865, 6.06, 16.12], [8.138, 4.575, 20.264], [0.608, 3.48, 16.213], [1.134, 2.838, 24.099], [9.883, 4.726, 13.809], [2.885, 5.5, 22.999], [9.879, 9.38, 24.467], [0.603, 4.493, 18.511], [5.96, 7.959, 20.257], [3.096, 4.652, 16.631], [3.789, 0.432, 17.234], [5.253, 9.77, 18.213], [7.972, 1.988, 15.125], [2.905, 8.566, 14.127], [7.811, 5.925, 17.406], [4.346, 4.15, 19.59], [9.631, 7.919, 13.548], [6.026, 2.335, 14.846], [5.545, 1.432, 16.595], [0.803, 5.863, 16.971], [6.909, 0.116, 17.548], [4.315, 9.747, 13.202], [5.85, 5.402, 18.068], [2.491, 8.283, 17.302], [9.941, 2.923, 17.83], [7.977, 9.767, 19.236], [9.35, 0.008, 13.878], [6.889, 6.476, 15.763], [9.94, 5.386, 20.941], [4.321, 7.314, 14.869], [10.059, 8.131, 20.663]]}, "structure_after_r2SCAN": {"cell_angstrom": [10.5, 10.5, 30.0], "elements": "O O O O O O O O O O Si O O Si O Si O Si Si Si O O Si O Si Si O O O O O O O O O Si Si Si Si O O O O Si Si Si Si O O O O O O Si O Si Si Si O Si Si O O O Si O O O O O O O O O Hf O O Hf O O O O Hf Hf O Hf Hf O O O O O O O Hf Hf Hf O O O Hf O O O O Hf O O O O O Hf Hf O O O O Hf O O O Hf Hf O O Hf Hf O O O Hf O Hf O O Hf Hf O Hf O Hf O O O O Mg O O Sn Sn O O Sn O Mg Sn O O Sn Sn O O O O O O", "tags": "1111110101100110011011001100011111101000000011001010110101000101010000002122121222221111211211111221122111122212122222112121221122222111112122111111111111111111111111", "positions_angstrom": [[2.851, 7.268, 12.477], [7.323, 6.211, 12.96], [9.833, 9.748, 11.436], [1.248, 0.66, 10.565], [7.995, 7.245, 10.654], [1.612, 4.992, 12.22], [4.453, 9.65, 7.239], [0.227, 2.916, 11.726], [8.537, 1.467, 6.79], [1.879, 7.242, 15.574], [3.004, 5.77, 12.015], [7.376, 3.233, 5.477], [0.946, 4.693, 7.479], [3.629, 3.162, 12.908], [5.831, 0.082, 11.057], [6.876, 3.673, 9.401], [5.668, 2.308, 7.002], [5.886, 10.008, 12.562], [1.458, 2.247, 10.845], [7.638, 4.477, 6.518], [7.51, 4.682, 10.456], [6.968, 2.121, 9.891], [7.037, 1.801, 6.262], [3.736, 7.984, 9.298], [2.421, 3.274, 15.785], [10.457, 10.289, 10.042], [4.227, 7.091, 6.891], [0.634, 2.072, 7.07], [2.06, 8.692, 7.372], [3.175, 2.207, 16.772], [4.0, 4.75, 12.847], [3.537, 5.699, 10.464], [7.946, 9.916, 15.731], [9.746, 5.484, 11.476], [5.766, 3.976, 15.625], [10.15, 5.696, 7.503], [8.244, 0.43, 14.488], [1.544, 3.213, 7.808], [5.978, 0.838, 9.649], [6.539, 0.26, 5.885], [0.088, 8.867, 9.205], [5.784, 6.479, 8.868], [7.687, 3.846, 8.016], [4.573, 2.698, 8.128], [6.918, 7.336, 11.882], [4.616, 6.806, 9.966], [0.469, 8.68, 7.623], [9.09, 5.178, 6.378], [5.426, 7.218, 11.294], [5.279, 3.87, 9.043], [5.064, 2.414, 13.056], [10.352, 9.984, 6.847], [2.853, 2.514, 11.649], [10.355, 9.376, 12.95], [9.738, 0.863, 8.977], [0.121, 4.435, 12.327], [5.798, 6.813, 7.26], [8.681, 5.818, 10.346], [4.536, 1.378, 9.084], [9.944, 0.983, 7.377], [3.575, 8.362, 7.709], [6.947, 8.781, 12.6], [6.461, 5.6, 6.431], [2.746, 2.926, 14.257], [6.073, 9.755, 7.102], [6.839, 0.529, 13.555], [9.519, 5.755, 8.996], [6.605, 8.215, 6.95], [3.15, 3.108, 7.467], [6.627, 10.364, 8.518], [1.504, 2.949, 9.396], [10.481, 7.232, 7.106], [4.887, 1.326, 22.401], [4.256, 7.008, 17.601], [1.385, 8.047, 23.791], [1.382, 9.301, 22.208], [1.411, 9.493, 13.265], [6.634, 5.462, 22.691], [3.54, 7.872, 20.122], [1.387, 6.575, 22.403], [6.633, 4.088, 24.161], [8.381, 9.303, 22.208], [10.134, 5.464, 22.691], [4.887, 2.795, 23.793], [0.586, 1.236, 17.974], [1.544, 0.623, 19.544], [8.318, 8.192, 20.152], [7.08, 2.825, 20.201], [8.384, 6.578, 22.401], [8.404, 6.53, 19.014], [2.75, 9.815, 18.438], [1.388, 4.05, 22.211], [8.31, 1.574, 17.945], [4.932, 1.653, 18.639], [4.83, 3.295, 17.394], [1.267, 4.044, 20.05], [1.559, 7.318, 20.222], [3.136, 1.648, 24.218], [3.134, 4.089, 24.169], [9.599, 6.182, 16.116], [8.442, 1.198, 19.927], [10.13, 1.649, 24.218], [3.137, 6.899, 24.219], [6.605, 5.415, 20.618], [2.702, 5.502, 20.475], [8.911, 6.347, 14.138], [3.217, 9.61, 15.751], [6.634, 9.339, 24.166], [8.385, 1.331, 22.392], [4.885, 6.578, 22.399], [10.214, 0.394, 20.579], [10.132, 0.213, 22.692], [5.12, 2.41, 20.392], [6.633, 6.896, 24.218], [10.135, 6.899, 24.217], [4.891, 9.302, 22.206], [4.882, 4.05, 22.21], [3.134, 0.213, 22.691], [2.291, 2.4, 19.916], [9.745, 2.907, 19.847], [1.384, 1.326, 22.408], [4.957, 6.208, 19.478], [4.886, 8.047, 23.791], [8.544, 4.119, 17.893], [3.135, 9.34, 24.16], [8.385, 2.797, 23.787], [4.781, 9.471, 19.837], [6.438, 0.374, 20.59], [8.385, 4.055, 22.205], [6.639, 1.646, 24.216], [8.384, 8.047, 23.792], [10.133, 4.09, 24.162], [6.637, 0.21, 22.69], [3.416, 0.298, 20.656], [1.427, 7.146, 18.297], [5.036, 6.043, 15.859], [8.364, 4.527, 19.987], [0.814, 3.405, 15.934], [1.385, 2.799, 23.795], [9.932, 4.667, 13.776], [3.136, 5.461, 22.696], [10.13, 9.34, 24.163], [0.81, 4.45, 18.206], [6.154, 7.902, 19.955], [3.324, 4.592, 16.348], [3.993, 0.404, 16.962], [5.437, 9.704, 17.907], [8.185, 2.013, 14.961], [3.032, 8.566, 13.956], [7.968, 5.895, 17.178], [4.568, 4.062, 19.317], [9.743, 7.938, 13.435], [6.257, 2.359, 14.567], [5.73, 1.434, 16.298], [0.955, 5.856, 16.692], [7.07, 0.124, 17.31], [4.459, 9.806, 13.199], [6.044, 5.354, 17.832], [2.674, 8.228, 17.074], [10.125, 2.886, 17.515], [8.18, 9.738, 18.951], [9.606, 0.057, 13.813], [7.06, 6.51, 15.562], [10.211, 5.379, 20.639], [4.487, 7.329, 14.669], [10.263, 8.138, 20.384]]}, "run_times": ["melt and quench of 2 cells with the learned potential PET-MAD, 64 runs (166 atoms): 2,126 to 6,181 s each on 4 vCPUs (AMD EPYC, Intel Xeon).", "r²SCAN relaxation, 127 runs (166 atoms): 137 to 1,280 s each on 16 vCPUs (AMD EPYC, Intel Xeon).", "HSE06 single point, 4 runs (166 atoms): 487 to 764 s each on 16 vCPUs (AMD EPYC, Intel Xeon)."]}